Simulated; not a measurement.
{"material": "amorphous SiO₂/largely crystalline HfO₂ with an oxide layer of 75% Dy and 25% Tl", "family": "dipole layers between amorphous silica and largely crystalline hafnia", "design": {"dopant": "Tl", "codopant": "Dy", "share": 75}, "added_cations_1e14_per_cm2": {"Dy": 5.44, "Tl": 1.81}, "method": "Learned potentials made this structure. NEP89 quenched the two films, and PET-MAD relaxed them, and then, with every mass set to 25 u, melted the middle of the stack at 5000 K, held it at 3200 K for 4.5 ps, cooled it to 1400 K in 9 ps and then to 100 K, and relaxed it. r²SCAN in our DFT code at 500 eV (PAW, Γ point, dipole correction) then relaxed it for up to 12 steps, towards 0.12 eV/Å. Atoms tagged 0 stayed where the potentials put them, and those tagged 2 moved as one body. The undoped stacks' and crystalline oxides' values were calculated beforehand in our DFT code, with the same PAW files. A threshold shift is the vacuum step of a blank, which is the same stack with a layer of HfO₂, less this stack's. The learned potential is poor for open 4f shells, so it melted Y in place of Dy, and only the DFT relaxation tells the two apart. There Dy is trivalent, with its 4f electrons held in the core, so their levels are left out of the gap.", "check_against_measurements": "This method missed its check: for six elements, differences between mean shifts were 0.32 V off, where 0.25 was allowed and predicting no change gives 0.44. That supports a large change's direction, and not its size. The other quantities are unchecked. Measured with Dy alone, in other stacks: about −0.25 V from a 1 nm cap, of which an unknown share reached the interface (Van Elshocht et al., Journal of Vacuum Science and Technology B 27, 209, 2009). No measured shift was compared for Tl.", "limits": "There is no silicon channel, gate metal or fixed charge, and the layer was put at the interface by hand. The potentials have no explicit long-range electrostatics. PET-MAD's energies favour large dipoles more than r²SCAN's do, so it probably exaggerates differences between layers. The slab's free faces can set its gap. The melt's height is fixed by an assumed volume for each oxide, which the added thickness mostly repeats.", "note": "This is one small glass. Its step scatters from glass to glass by 0.6 to 1.2 V, depending on the layer, so only the mean of many is a prediction. A state's shares are as our DFT code divides it among the atoms, and another division would give other shares.", "caution": "Some of these results are doubtful; see the notes after them.", "zero_of_the_shifts": "The blank only adds HfO₂ to HfO₂, which should shift nothing, yet its vacuum step lies 0.26 ± 0.05 V from that of the stack with no layer, for an unknown cause. So the zero of these shifts is unsure by about that much, and those from the blank were mostly more negative than the measured ones.", "threshold_shift_of_all_cells_V": {"mean": -0.504, "standard_error": 0.078, "cells": 124, "mean_from_the_stack_with_no_layer": -0.222}, "r2SCAN": {"vacuum_step_hafnia_less_silica_eV": -1.207, "slab_gap_eV": 4.301, "highest_filled_state_shares": {"O": 0.65, "Si": 0.01, "Hf": 0.02, "Dy": 0.01, "Tl": 0.31}, "lowest_empty_state_shares": {"O": 0.4, "Si": 0.0, "Hf": 0.6, "Dy": 0.0, "Tl": 0.0}, "threshold_shift_V": -0.221, "largest_force_left_eV_per_angstrom": 0.742, "dopants": {"Dy": {"effective_coordination_number": 5.35, "oxygen_bond_angstrom": 2.273, "share_of_its_oxygens_on_Si": 0.57, "share_of_its_oxygens_on_Hf": 0.5}, "Tl": {"effective_coordination_number": 4.05, "oxygen_bond_angstrom": 2.693, "share_of_its_oxygens_on_Si": 0.44, "share_of_its_oxygens_on_Hf": 0.56}}, "Si_O_Si_bridges": 42, "oxygens_on_one_Si": 12, "O_O_bonds": 0}, "structure_from_the_learned_potentials": {"cell_angstrom": [10.5, 10.5, 29.0], "elements": "O Si Si Si O O O Si O O O Si Si O Si O Si Si Si O Si O O Si O O O Si Si O O O O O Si O O Si O O Si O O O O Si O O Si O O O O Si O Si O O O Si Si O O Si O O O O O O O O O O O O O O O Hf O O O Hf O O O Hf O O Hf O Hf O O O O Hf O O O Hf O O Hf O O Hf Hf Hf O O O Hf O Hf O O O O O Hf Hf Hf Hf O O O Hf Hf O O Hf O O O Hf Hf Hf O Hf O O O Dy Dy Tl O O O Tl O Dy O Dy O O Dy O O Dy O", "tags": "001111000001101110010001101001100011101001111100110101001111100011011110122121111112121212212111211222211221211221212212121221111222122211212221111111111111111111", "positions_angstrom": [[3.377, 3.662, 5.857], [4.443, 4.417, 6.841], [6.971, 6.306, 9.031], [4.187, 0.426, 12.336], [4.963, 4.58, 13.189], [3.133, 7.617, 12.421], [4.053, 10.207, 8.306], [3.452, 9.07, 7.303], [10.32, 10.194, 5.67], [0.429, 7.787, 6.954], [9.6, 4.135, 7.168], [2.173, 8.898, 12.834], [4.958, 9.846, 9.7], [0.727, 4.237, 5.213], [3.409, 4.021, 15.695], [4.314, 8.521, 10.336], [10.199, 7.773, 11.225], [1.226, 7.245, 8.302], [0.24, 4.218, 8.287], [5.739, 6.976, 12.012], [5.361, 7.169, 6.785], [0.87, 9.965, 8.125], [9.397, 2.346, 5.18], [8.017, 9.948, 10.448], [0.528, 1.376, 10.08], [4.699, 8.564, 6.399], [6.712, 3.136, 11.913], [9.644, 3.925, 5.581], [10.428, 0.563, 8.8], [4.781, 10.047, 13.544], [9.009, 10.467, 9.295], [4.219, 6.012, 6.718], [7.773, 5.666, 7.813], [6.551, 6.678, 5.793], [0.094, 2.738, 10.91], [4.334, 3.491, 10.862], [10.172, 3.775, 9.712], [0.819, 9.331, 6.625], [10.494, 3.59, 14.852], [2.749, 7.837, 8.14], [1.814, 3.294, 6.06], [7.979, 6.75, 10.135], [2.624, 10.399, 12.317], [4.71, 0.513, 10.806], [2.994, 2.574, 15.258], [4.308, 7.243, 11.326], [6.019, 4.172, 6.448], [0.948, 5.666, 8.398], [7.828, 1.963, 12.388], [6.592, 9.671, 9.666], [9.992, 1.498, 7.547], [9.863, 6.373, 12.054], [1.41, 1.772, 5.649], [4.518, 4.667, 9.793], [2.364, 9.515, 6.174], [7.235, 5.285, 6.303], [0.709, 8.585, 12.256], [1.19, 3.386, 11.865], [0.497, 7.713, 9.764], [5.092, 3.264, 12.254], [5.664, 5.323, 14.512], [4.112, 3.984, 8.366], [5.928, 7.349, 8.313], [10.37, 1.303, 5.966], [6.11, 5.088, 9.772], [9.23, 2.581, 11.826], [1.483, 3.366, 7.658], [7.624, 0.549, 11.6], [8.874, 8.797, 11.231], [5.334, 0.778, 16.229], [3.767, 5.983, 10.391], [8.346, 4.826, 5.187], [7.178, 4.123, 17.878], [3.416, 5.33, 22.003], [10.414, 0.078, 22.0], [8.602, 1.472, 20.107], [6.914, 7.857, 21.813], [5.184, 6.723, 20.122], [1.779, 4.008, 19.624], [3.444, 7.947, 19.708], [3.415, 6.808, 18.041], [1.696, 1.453, 20.175], [7.22, 5.358, 14.163], [10.415, 3.856, 23.388], [10.341, 9.549, 18.066], [8.663, 2.562, 23.76], [8.715, 4.011, 19.977], [1.665, 1.192, 22.282], [3.406, 1.453, 18.217], [5.164, 7.814, 23.768], [3.416, 3.854, 23.385], [6.992, 9.576, 18.086], [5.166, 1.191, 22.282], [10.218, 6.734, 18.288], [1.643, 6.682, 20.052], [0.03, 1.57, 18.369], [3.413, 2.603, 21.799], [8.643, 0.263, 18.448], [6.84, 1.57, 18.177], [1.669, 5.002, 23.819], [3.415, 0.076, 21.997], [8.665, 6.448, 22.3], [1.664, 2.562, 23.753], [8.816, 1.395, 16.51], [0.015, 2.39, 16.375], [8.665, 10.258, 23.816], [10.416, 5.332, 22.007], [6.9, 8.12, 19.633], [10.414, 9.111, 23.395], [1.686, 0.205, 18.266], [1.789, 9.197, 19.668], [5.165, 2.56, 23.754], [10.407, 2.607, 21.801], [8.643, 5.444, 18.565], [5.165, 5.001, 23.818], [10.403, 8.171, 19.692], [10.406, 7.858, 21.814], [8.662, 7.815, 23.774], [5.006, 9.211, 19.576], [6.914, 2.605, 21.8], [7.084, 6.754, 18.137], [8.664, 1.195, 22.285], [6.897, 2.887, 19.671], [5.167, 6.443, 22.296], [6.916, 3.854, 23.388], [8.597, 6.708, 20.206], [3.302, 9.584, 17.25], [3.103, 4.362, 17.28], [5.193, 0.256, 18.214], [3.415, 9.11, 23.392], [6.917, 5.33, 22.005], [1.666, 10.257, 23.813], [0.025, 2.959, 19.759], [5.164, 10.257, 23.814], [1.662, 7.815, 23.767], [8.667, 5.003, 23.82], [1.539, 5.628, 18.141], [3.418, 2.758, 19.724], [6.915, 9.109, 23.394], [10.364, 4.141, 17.845], [1.665, 6.444, 22.296], [6.916, 0.077, 22.0], [3.413, 7.855, 21.811], [5.079, 3.933, 19.544], [3.341, 0.464, 15.328], [7.543, 5.673, 11.941], [10.047, 8.202, 15.821], [7.592, 1.824, 13.954], [1.32, 6.572, 16.389], [2.213, 8.965, 14.468], [6.779, 8.886, 14.002], [5.168, 4.168, 15.71], [0.965, 4.769, 13.443], [5.193, 1.438, 20.125], [3.13, 7.458, 15.809], [8.664, 9.241, 19.933], [2.785, 5.157, 14.719], [5.278, 5.456, 18.011], [4.413, 1.956, 12.908], [5.105, 6.667, 15.226], [6.863, 2.292, 15.951], [1.289, 0.832, 16.301]]}, "structure_after_r2SCAN": {"cell_angstrom": [10.5, 10.5, 29.0], "elements": "O Si Si Si O O O Si O O O Si Si O Si O Si Si Si O Si O O Si O O O Si Si O O O O O Si O O Si O O Si O O O O Si O O Si O O O O Si O Si O O O Si Si O O Si O O O O O O O O O O O O O O O Hf O O O Hf O O O Hf O O Hf O Hf O O O O Hf O O O Hf O O Hf O O Hf Hf Hf O O O Hf O Hf O O O O O Hf Hf Hf Hf O O O Hf Hf O O Hf O O O Hf Hf Hf O Hf O O O Dy Dy Tl O O O Tl O Dy O Dy O O Dy O O Dy O", "tags": "001111000001101110010001101001100011101001111100110101001111100011011110122121111112121212212111211222211221211221212212121221111222122211212221111111111111111111", "positions_angstrom": [[3.377, 3.662, 5.857], [4.443, 4.417, 6.841], [6.964, 6.296, 9.024], [4.148, 0.429, 12.195], [5.104, 4.608, 12.86], [3.178, 7.588, 12.446], [4.053, 10.207, 8.306], [3.452, 9.07, 7.303], [10.32, 10.194, 5.67], [0.429, 7.787, 6.954], [9.6, 4.135, 7.168], [2.19, 8.919, 12.694], [4.989, 9.833, 9.653], [0.727, 4.237, 5.213], [3.302, 3.928, 15.344], [4.321, 8.55, 10.364], [10.162, 7.723, 11.176], [1.226, 7.245, 8.302], [0.24, 4.218, 8.287], [5.77, 6.967, 11.979], [5.361, 7.169, 6.785], [0.87, 9.965, 8.125], [9.397, 2.346, 5.18], [8.02, 9.854, 10.335], [0.504, 1.373, 10.082], [4.699, 8.564, 6.399], [6.64, 2.983, 11.689], [9.644, 3.925, 5.581], [10.428, 0.563, 8.8], [4.72, 10.036, 13.38], [9.024, 10.383, 9.21], [4.219, 6.012, 6.718], [7.773, 5.666, 7.813], [6.551, 6.678, 5.793], [0.074, 2.751, 10.884], [4.221, 3.441, 10.751], [10.139, 3.773, 9.688], [0.819, 9.331, 6.625], [10.266, 3.64, 14.532], [2.749, 7.837, 8.14], [1.814, 3.294, 6.06], [7.975, 6.707, 10.14], [2.604, 10.362, 12.041], [4.811, 0.542, 10.727], [2.383, 2.626, 15.103], [4.346, 7.24, 11.307], [6.019, 4.172, 6.448], [0.948, 5.666, 8.398], [7.787, 1.884, 12.174], [6.602, 9.579, 9.553], [9.992, 1.498, 7.547], [9.817, 6.337, 12.019], [1.41, 1.772, 5.649], [4.491, 4.675, 9.774], [2.364, 9.515, 6.174], [7.235, 5.285, 6.303], [0.724, 8.494, 12.203], [1.134, 3.428, 11.838], [0.484, 7.698, 9.744], [5.05, 3.182, 12.079], [5.68, 4.992, 14.359], [4.112, 3.984, 8.366], [5.928, 7.349, 8.313], [10.37, 1.303, 5.966], [6.091, 5.084, 9.781], [9.179, 2.558, 11.723], [1.483, 3.366, 7.658], [7.612, 0.471, 11.429], [8.877, 8.76, 11.187], [5.412, 0.9, 15.857], [3.764, 6.001, 10.372], [8.346, 4.826, 5.187], [7.183, 4.295, 17.334], [3.464, 5.508, 21.456], [10.463, 0.257, 21.453], [8.722, 1.681, 19.592], [6.963, 8.036, 21.266], [5.182, 6.894, 19.511], [1.784, 4.208, 19.118], [3.482, 8.208, 19.061], [3.354, 6.999, 17.397], [1.768, 1.648, 19.656], [7.25, 4.834, 14.153], [10.464, 4.034, 22.841], [10.404, 9.701, 17.689], [8.712, 2.74, 23.213], [8.723, 4.227, 19.429], [1.714, 1.371, 21.735], [3.421, 1.675, 17.645], [5.213, 7.993, 23.221], [3.464, 4.033, 22.838], [7.039, 9.741, 17.597], [5.216, 1.37, 21.735], [10.274, 6.918, 17.688], [1.69, 6.853, 19.479], [0.134, 1.756, 17.863], [3.462, 2.782, 21.252], [8.71, 0.407, 17.986], [6.956, 1.73, 17.747], [1.718, 5.181, 23.272], [3.464, 0.255, 21.45], [8.714, 6.626, 21.753], [1.713, 2.74, 23.206], [8.946, 1.362, 16.054], [0.205, 2.314, 15.867], [8.714, 10.437, 23.269], [10.465, 5.51, 21.46], [6.961, 8.288, 19.116], [10.463, 9.29, 22.848], [1.732, 0.332, 17.956], [1.791, 9.356, 19.335], [5.214, 2.739, 23.207], [10.456, 2.786, 21.254], [8.687, 5.626, 17.97], [5.214, 5.18, 23.271], [10.426, 8.286, 19.188], [10.455, 8.037, 21.266], [8.711, 7.994, 23.228], [5.147, 9.384, 19.237], [6.962, 2.784, 21.253], [7.148, 6.941, 17.6], [8.713, 1.373, 21.738], [6.934, 3.113, 19.16], [5.216, 6.622, 21.749], [6.965, 4.032, 22.841], [8.684, 6.866, 19.644], [3.464, 9.724, 17.239], [3.155, 4.472, 16.875], [5.26, 0.414, 17.861], [3.464, 9.289, 22.844], [6.966, 5.509, 21.458], [1.715, 10.436, 23.266], [0.018, 3.164, 19.226], [5.213, 10.435, 23.267], [1.711, 7.994, 23.22], [8.716, 5.182, 23.273], [1.536, 5.771, 17.613], [3.439, 2.987, 19.148], [6.964, 9.288, 22.847], [10.39, 4.295, 17.35], [1.714, 6.623, 21.749], [6.965, 0.255, 21.453], [3.462, 8.033, 21.264], [5.125, 4.114, 19.023], [3.372, 0.546, 15.143], [7.45, 5.593, 11.901], [10.254, 8.597, 15.301], [7.519, 1.626, 13.71], [1.285, 6.43, 15.67], [2.275, 9.054, 14.312], [6.916, 9.59, 14.327], [4.988, 3.708, 15.23], [0.819, 4.932, 13.326], [5.207, 1.637, 19.595], [3.167, 7.171, 15.089], [8.688, 9.404, 19.468], [2.909, 5.052, 14.236], [5.298, 5.708, 17.527], [4.3, 1.958, 12.834], [5.228, 6.271, 15.245], [7.027, 2.468, 15.625], [1.277, 0.556, 15.928]]}, "notes_on_the_results": {"known_limit": "Where our DFT code holds a lanthanide's 4f shell in the core, it uses pslibrary's PAW files with an added f projector. That projector was set by agreement with VASP, so a repeat in VASP isn't wholly independent. "}, "run_times": ["melt and quench of 2 cells with the learned potential PET-MAD, 64 runs (162 atoms): 2,609 to 7,715 s each on 4 vCPUs (AMD EPYC, Intel Xeon).", "r²SCAN relaxation in our DFT code, 124 runs (162 atoms): 99 to 851 s each on 16 vCPUs (AMD EPYC, Intel Xeon).", "HSE06 single point in our DFT code, 4 runs (162 atoms): 441 to 795 s each on 16 vCPUs (AMD EPYC, Intel Xeon)."]}